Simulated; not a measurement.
{"material": "amorphous SiO₂/largely crystalline HfO₂ with an oxide layer of 75% In and 25% Ho", "family": "dipole layers between amorphous silica and largely crystalline hafnia", "design": {"dopant": "Ho", "codopant": "In", "share": 75}, "added_cations_1e14_per_cm2": {"Ho": 1.81, "In": 5.44}, "method": "Learned potentials made this structure. NEP89 quenched the two films, and PET-MAD relaxed them, and then, with every mass set to 25 u, melted the middle of the stack at 5000 K, held it at 3200 K for 4.5 ps, cooled it to 1400 K in 9 ps and then to 100 K, and relaxed it. r²SCAN in our DFT code at 500 eV (PAW, Γ point, dipole correction) then relaxed it for up to 12 steps, towards 0.12 eV/Å. Atoms tagged 0 stayed where the potentials put them, and those tagged 2 moved as one body. The undoped stacks' and crystalline oxides' values were calculated beforehand in our DFT code, with the same PAW files. A threshold shift is the vacuum step of a blank, which is the same stack with a layer of HfO₂, less this stack's. The learned potential is poor for open 4f shells, so it melted Y in place of Ho, and only the DFT relaxation tells the two apart. There Ho is trivalent, with its 4f electrons held in the core, so their levels are left out of the gap.", "check_against_measurements": "This method missed its check: for six elements, differences between mean shifts were 0.32 V off, where 0.25 was allowed and predicting no change gives 0.44. That supports a large change's direction, and not its size. The other quantities are unchecked. No measured shift was compared for Ho. No measured shift was compared for In.", "limits": "There is no silicon channel, gate metal or fixed charge, and the layer was put at the interface by hand. The potentials have no explicit long-range electrostatics. PET-MAD's energies favour large dipoles more than r²SCAN's do, so it probably exaggerates differences between layers. The slab's free faces can set its gap. The melt's height is fixed by an assumed volume for each oxide, which the added thickness mostly repeats.", "note": "This is one small glass. Its step scatters from glass to glass by 0.6 to 1.2 V, depending on the layer, so only the mean of many is a prediction. A state's shares are as our DFT code divides it among the atoms, and another division would give other shares.", "caution": "Some of these results are doubtful; see the notes after them.", "zero_of_the_shifts": "The blank only adds HfO₂ to HfO₂, which should shift nothing, yet its vacuum step lies 0.26 ± 0.05 V from that of the stack with no layer, for an unknown cause. So the zero of these shifts is unsure by about that much, and those from the blank were mostly more negative than the measured ones. This layer's mean shift is negative from the blank and positive from the stack with no layer, so the calculation doesn't show which way it moves a threshold.", "threshold_shift_of_all_cells_V": {"mean": -0.193, "standard_error": 0.067, "cells": 126, "mean_from_the_stack_with_no_layer": 0.059}, "r2SCAN": {"vacuum_step_hafnia_less_silica_eV": -1.732, "slab_gap_eV": 3.588, "highest_filled_state_shares": {"O": 0.95, "Si": 0.01, "Hf": 0.02, "In": 0.01, "Ho": 0.01}, "lowest_empty_state_shares": {"O": 0.58, "Si": 0.03, "Hf": 0.11, "In": 0.27, "Ho": 0.01}, "threshold_shift_V": -0.129, "largest_force_left_eV_per_angstrom": 0.051, "dopants": {"Ho": {"effective_coordination_number": 5.15, "oxygen_bond_angstrom": 2.245, "share_of_its_oxygens_on_Si": 0.45, "share_of_its_oxygens_on_Hf": 0.45}, "In": {"effective_coordination_number": 4.68, "oxygen_bond_angstrom": 2.123, "share_of_its_oxygens_on_Si": 0.32, "share_of_its_oxygens_on_Hf": 0.64}}, "Si_O_Si_bridges": 43, "oxygens_on_one_Si": 10, "O_O_bonds": 0}, "structure_from_the_learned_potentials": {"cell_angstrom": [10.5, 10.5, 29.0], "elements": "O O O O Si O Si O O O O O Si O O Si Si Si O Si Si O O O Si O Si O O Si O O O Si O O O O O Si Si O O Si O O O O O Si Si O O O O O O Si Si O Si O O O Si Si O O Si O O Si O Hf Hf O O O O O O O O O O O O Hf O O Hf Hf O O O Hf Hf O O Hf O Hf Hf O Hf Hf Hf Hf O O Hf O Hf O O O O O O O O O O Hf O O O O Hf Hf Hf Hf O O O O Hf O Hf O O Hf O O O O O O In Ho O In Ho In O In O In O O O O In O", "tags": "01001111001000010100011011110001001000001110110010001011111100011010110121211222221112211222122211121112112111222212111121112122211212222221211111111111111111111111", "positions_angstrom": [[7.958, 3.794, 7.725], [6.226, 8.442, 10.002], [5.118, 6.359, 5.425], [9.864, 5.05, 6.174], [3.045, 9.46, 9.736], [0.867, 3.226, 9.969], [4.61, 4.335, 10.195], [1.586, 6.176, 11.84], [9.252, 0.925, 7.876], [0.346, 1.408, 5.743], [4.399, 3.854, 11.745], [6.62, 9.999, 7.739], [1.799, 3.466, 8.687], [5.679, 4.941, 7.514], [5.818, 0.955, 5.566], [0.626, 7.504, 11.912], [1.825, 1.175, 6.421], [6.986, 0.579, 11.687], [1.164, 7.209, 6.632], [4.845, 2.131, 6.117], [5.746, 4.946, 5.881], [6.042, 3.643, 9.758], [8.512, 2.62, 14.126], [1.703, 10.051, 6.426], [0.927, 0.123, 11.2], [8.199, 0.365, 12.757], [6.248, 6.934, 10.588], [9.189, 4.537, 12.359], [5.318, 7.782, 7.755], [0.31, 5.913, 7.206], [3.46, 8.271, 6.08], [0.937, 1.303, 12.255], [8.858, 8.914, 8.905], [5.643, 9.071, 8.688], [3.664, 8.589, 11.006], [2.117, 8.838, 8.505], [7.311, 4.863, 5.416], [4.976, 3.59, 5.365], [1.847, 2.175, 7.709], [2.095, 8.552, 6.907], [9.072, 7.375, 9.453], [7.522, 0.477, 15.348], [7.615, 0.508, 10.164], [9.296, 1.217, 6.247], [1.045, 9.109, 11.871], [3.333, 3.92, 9.278], [4.357, 10.012, 9.006], [9.771, 6.56, 8.231], [7.74, 6.547, 10.037], [6.4, 3.652, 8.198], [5.002, 7.804, 6.155], [8.697, 2.614, 5.671], [10.031, 7.368, 10.741], [8.28, 0.032, 5.697], [10.159, 0.214, 10.231], [5.786, 10.03, 11.923], [2.231, 9.747, 15.378], [8.916, 0.032, 9.238], [5.49, 3.194, 12.773], [0.206, 7.385, 13.469], [6.719, 10.214, 6.102], [3.318, 1.574, 5.843], [5.481, 2.404, 7.627], [8.181, 5.141, 14.863], [8.546, 0.985, 14.244], [8.514, 4.124, 6.228], [2.264, 0.236, 10.294], [6.064, 8.851, 5.477], [8.254, 4.138, 13.572], [5.833, 7.365, 12.172], [1.253, 4.799, 7.938], [4.8, 8.778, 12.215], [6.27, 2.383, 21.812], [8.387, 9.737, 19.551], [7.734, 2.381, 23.204], [9.803, 3.538, 17.318], [1.448, 2.23, 18.447], [1.016, 5.884, 21.815], [1.017, 9.388, 21.811], [1.019, 2.386, 21.821], [8.992, 9.396, 21.614], [3.781, 7.637, 23.57], [6.407, 2.84, 17.199], [5.644, 4.964, 16.127], [2.705, 4.469, 19.144], [6.587, 4.129, 23.634], [3.744, 9.398, 21.615], [4.42, 3.392, 16.112], [2.548, 1.919, 15.69], [3.779, 4.135, 23.581], [5.157, 7.632, 22.105], [7.739, 5.88, 23.203], [4.965, 7.649, 20.02], [1.342, 7.636, 23.623], [8.995, 2.384, 21.622], [5.151, 0.634, 22.104], [3.837, 8.35, 15.655], [9.085, 9.415, 17.813], [7.993, 1.208, 19.282], [10.401, 0.636, 22.106], [5.009, 3.754, 19.944], [4.72, 9.446, 18.991], [1.299, 9.398, 19.603], [6.592, 7.631, 23.63], [3.431, 6.458, 19.37], [6.46, 2.586, 19.136], [7.739, 9.385, 23.2], [3.294, 2.497, 19.541], [10.341, 0.352, 19.991], [1.089, 9.39, 17.673], [2.489, 5.884, 23.2], [6.266, 9.383, 21.815], [2.488, 2.385, 23.209], [9.027, 4.135, 23.578], [2.094, 7.653, 20.033], [1.335, 0.633, 23.633], [9.121, 8.218, 15.619], [3.738, 7.588, 17.757], [9.852, 7.85, 19.814], [7.828, 4.142, 19.218], [9.026, 0.633, 23.579], [1.132, 7.26, 15.935], [10.429, 4.104, 20.008], [9.266, 5.681, 19.461], [6.584, 0.634, 23.629], [6.643, 9.339, 18.548], [3.777, 0.636, 23.577], [1.338, 4.137, 23.635], [10.404, 7.636, 22.102], [1.241, 4.199, 17.697], [10.187, 7.673, 17.274], [10.403, 4.133, 22.109], [5.201, 0.855, 19.905], [8.994, 5.886, 21.618], [9.031, 7.637, 23.571], [3.746, 5.881, 21.618], [2.488, 9.388, 23.199], [3.744, 2.388, 21.623], [5.151, 4.13, 22.109], [0.492, 5.977, 18.272], [6.268, 5.879, 21.818], [2.499, 0.471, 17.049], [2.825, 0.142, 19.246], [3.814, 6.559, 14.702], [4.174, 8.92, 13.659], [6.281, 1.996, 12.051], [4.016, 2.177, 17.754], [5.052, 5.92, 10.188], [9.777, 2.306, 19.131], [1.803, 5.845, 14.38], [8.514, 6.37, 17.714], [7.434, 9.251, 16.403], [6.015, 6.279, 14.478], [1.296, 1.876, 14.128], [6.647, 4.352, 13.058], [0.351, 9.023, 14.704], [1.258, 3.862, 13.619], [7.801, 4.458, 16.846], [5.893, 8.099, 15.672], [4.254, 10.004, 17.058], [2.592, 4.484, 16.265], [10.119, 0.561, 14.619], [0.598, 4.219, 11.684], [4.776, 2.912, 14.192]]}, "structure_after_r2SCAN": {"cell_angstrom": [10.5, 10.5, 29.0], "elements": "O O O O Si O Si O O O O O Si O O Si Si Si O Si Si O O O Si O Si O O Si O O O Si O O O O O Si Si O O Si O O O O O Si Si O O O O O O Si Si O Si O O O Si Si O O Si O O Si O Hf Hf O O O O O O O O O O O O Hf O O Hf Hf O O O Hf Hf O O Hf O Hf Hf O Hf Hf Hf Hf O O Hf O Hf O O O O O O O O O O Hf O O O O Hf Hf Hf Hf O O O O Hf O Hf O O Hf O O O O O O In Ho O In Ho In O In O In O O O O In O", "tags": "01001111001000010100011011110001001000001110110010001011111100011010110121211222221112211222122211121112112111222212111121112122211212222221211111111111111111111111", "positions_angstrom": [[7.958, 3.794, 7.725], [6.229, 8.443, 9.999], [5.118, 6.359, 5.425], [9.864, 5.05, 6.174], [3.042, 9.457, 9.721], [0.868, 3.209, 9.961], [4.589, 4.345, 10.154], [1.574, 6.172, 11.789], [9.252, 0.925, 7.876], [0.346, 1.408, 5.743], [4.327, 3.839, 11.683], [6.62, 9.999, 7.739], [1.799, 3.466, 8.687], [5.679, 4.941, 7.514], [5.818, 0.955, 5.566], [0.612, 7.494, 11.866], [1.825, 1.175, 6.421], [6.961, 0.585, 11.639], [1.164, 7.209, 6.632], [4.845, 2.131, 6.117], [5.746, 4.946, 5.881], [6.034, 3.662, 9.753], [8.429, 2.66, 14.042], [1.703, 10.051, 6.426], [0.921, 0.118, 11.18], [8.169, 0.375, 12.712], [6.236, 6.929, 10.568], [9.1, 4.551, 12.244], [5.318, 7.782, 7.755], [0.31, 5.913, 7.206], [3.46, 8.271, 6.08], [0.913, 1.305, 12.22], [8.858, 8.914, 8.905], [5.643, 9.071, 8.688], [3.649, 8.559, 10.966], [2.117, 8.838, 8.505], [7.311, 4.863, 5.416], [4.976, 3.59, 5.365], [1.847, 2.175, 7.709], [2.095, 8.552, 6.907], [9.054, 7.374, 9.432], [7.438, 0.529, 15.278], [7.605, 0.51, 10.129], [9.296, 1.217, 6.247], [1.018, 9.111, 11.879], [3.331, 3.93, 9.224], [4.357, 10.012, 9.006], [9.771, 6.56, 8.231], [7.724, 6.542, 10.008], [6.4, 3.652, 8.198], [5.002, 7.804, 6.155], [8.697, 2.614, 5.671], [10.016, 7.372, 10.708], [8.28, 0.032, 5.697], [10.159, 0.199, 10.21], [5.769, 10.031, 11.879], [2.114, 9.764, 15.242], [8.91, 0.029, 9.225], [5.433, 3.182, 12.687], [0.136, 7.348, 13.397], [6.719, 10.214, 6.102], [3.318, 1.574, 5.843], [5.481, 2.404, 7.627], [8.068, 5.181, 14.745], [8.48, 1.031, 14.189], [8.514, 4.124, 6.228], [2.267, 0.228, 10.293], [6.064, 8.851, 5.477], [8.167, 4.17, 13.465], [5.806, 7.367, 12.149], [1.253, 4.799, 7.938], [4.782, 8.783, 12.164], [6.042, 2.344, 21.631], [8.191, 9.71, 19.383], [7.507, 2.341, 23.024], [9.628, 3.479, 17.098], [1.28, 2.188, 18.228], [0.789, 5.844, 21.634], [0.789, 9.348, 21.631], [0.792, 2.347, 21.641], [8.765, 9.357, 21.433], [3.553, 7.598, 23.39], [6.242, 2.781, 16.948], [5.493, 4.958, 16.0], [2.465, 4.437, 19.004], [6.359, 4.09, 23.453], [3.516, 9.358, 21.434], [4.311, 3.35, 15.99], [2.526, 1.919, 15.596], [3.551, 4.096, 23.4], [4.929, 7.592, 21.924], [7.512, 5.841, 23.022], [4.778, 7.588, 19.856], [1.114, 7.597, 23.443], [8.767, 2.345, 21.442], [4.923, 0.594, 21.923], [3.725, 8.355, 15.537], [8.916, 9.388, 17.661], [7.758, 1.177, 19.069], [10.173, 0.597, 21.926], [4.804, 3.726, 19.776], [4.546, 9.396, 18.859], [1.105, 9.364, 19.444], [6.364, 7.592, 23.449], [3.254, 6.414, 19.19], [6.187, 2.511, 18.888], [7.512, 9.346, 23.02], [3.062, 2.489, 19.397], [10.129, 0.337, 19.807], [0.914, 9.372, 17.516], [2.261, 5.844, 23.02], [6.039, 9.343, 21.634], [2.26, 2.345, 23.028], [8.799, 4.096, 23.397], [1.916, 7.616, 19.828], [1.107, 0.594, 23.452], [9.008, 8.244, 15.44], [3.589, 7.558, 17.597], [9.669, 7.828, 19.65], [7.594, 4.088, 18.975], [8.798, 0.594, 23.398], [1.029, 7.253, 15.824], [10.19, 4.054, 19.816], [9.035, 5.642, 19.271], [6.356, 0.594, 23.449], [6.457, 9.28, 18.414], [3.549, 0.597, 23.396], [1.111, 4.098, 23.455], [10.176, 7.597, 21.921], [1.054, 4.172, 17.52], [10.026, 7.65, 17.098], [10.175, 4.094, 21.929], [5.019, 0.787, 19.757], [8.766, 5.847, 21.437], [8.803, 7.598, 23.39], [3.519, 5.842, 21.437], [2.26, 9.349, 23.018], [3.516, 2.349, 21.442], [4.924, 4.09, 21.928], [0.258, 5.922, 18.082], [6.04, 5.84, 21.638], [2.337, 0.45, 16.928], [2.623, 0.122, 19.101], [3.721, 6.568, 14.573], [4.12, 8.954, 13.584], [6.247, 1.999, 11.972], [3.944, 2.176, 17.694], [5.032, 5.929, 10.166], [9.542, 2.271, 18.903], [1.732, 5.85, 14.304], [8.307, 6.378, 17.547], [7.307, 9.252, 16.241], [5.902, 6.278, 14.378], [1.207, 1.916, 14.08], [6.559, 4.364, 12.958], [0.256, 9.042, 14.562], [1.129, 3.888, 13.577], [7.633, 4.428, 16.681], [5.778, 8.074, 15.573], [4.098, 9.998, 16.949], [2.447, 4.492, 16.143], [10.045, 0.61, 14.583], [0.528, 4.244, 11.628], [4.712, 2.869, 14.089]]}, "notes_on_the_results": {"known_limit": "Where our DFT code holds a lanthanide's 4f shell in the core, it uses pslibrary's PAW files with an added f projector. That projector was set by agreement with VASP, so a repeat in VASP isn't wholly independent. "}, "run_times": ["melt and quench of 2 cells with the learned potential PET-MAD, 64 runs (164 atoms): 1,989 to 6,169 s each on 4 vCPUs (AMD EPYC, Intel Xeon).", "r²SCAN relaxation in our DFT code, 128 runs (164 atoms): 141 to 1,187 s each on 16 vCPUs (AMD EPYC, Intel Xeon).", "HSE06 single point in our DFT code, 4 runs (164 atoms): 423 to 1,317 s each on 16 vCPUs (AMD EPYC, Intel Xeon)."]}